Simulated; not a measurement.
{"formula": "Ba3CaRhO6", "space_group": "R-3c", "property": "vacancy", "of": {"defect": "Ca vacancy", "charge": 0}, "method": {"name": "r²SCAN supercell, relaxed in a fixed cell", "program": "dft", "known_error": "In 25 pure metals the vacancy's energy was 0.3 eV from the measured one on average and up to 1.1 eV off, and five vacancies other than O's in compounds with a gap were 0.2 to 1.1 eV too low; no alloy or metallic compound was checked, and of magnetic compounds only two oxides, whose O vacancies were 0.3 and 0.9 eV too high."}, "notes": ["It is in a ferromagnetic supercell of 66 atoms that repeats every 10.2 Å.", "In the compound the chemical potential of Ca is at most its element's, and wherever it is lower, the vacancy costs less by as much.", "Only the neutral defect was calculated, though in a crystal with a gap a charged one may cost less.", "The remaining notes are on the crystal's structure and ground state.", "r²SCAN can choose the wrong magnetic order, or give one to a crystal that really has none."], "caution": "The crystal's structure or ground state is in some doubt; see the notes after the results.", "structure": {"cell": {"a": 10.241, "c": 11.7}, "sites": [["Ba", "18e", 0.3634, 0, 0.25], ["Ca", "6a", 0, 0, 0.25], ["Rh", "6b", 0, 0, 0], ["O", "36f", 0.0186, 0.168, 0.3943]], "relaxed_in": "r²SCAN", "starting_structure": "a guess, made by putting other elements into another crystal's structure, and relaxing or resizing it with learned potentials"}, "values": {"formation_energy_with_its_atom_put_in_its_element_eV": 6.82, "the_same_with_no_atom_moved_eV": 7.94, "element_as": "fcc Ca (space group Fm-3m)", "change_of_net_moment_muB": 2.0}, "ground_state": {"method": "r²SCAN", "program": "dft", "energy_above_hull_meV_per_atom": 0, "magnetic_order": "ferromagnetic", "kind_of_order_is_decided_in_this_method": false}, "notes_on_the_results": {"notes": ["Relaxing moves the nearest atoms: 6 O by 0.12 Å outwards.", "The crystal's gap in r²SCAN is 0.15 eV, and the vacancy leaves no level deep in it, and no free electrons or holes.", "A learned potential (PET-OMat) gave DFT its first guess, and found no other low minimum by pushing the atoms around this vacancy. Four further starting structures for DFT had a new bond between two of the vacancy's anions. Those gave no clearly lower form. Also relaxed: the same site from a starting structure with bonded anions, 2.08 eV higher (its largest move is O's 0.83 Å, its shortest new contact is O–O at 1.45 Å and its highest filled level lies about 0.1 eV above the valence band); the same site from a starting structure with bonded anions, 2.10 eV higher (its largest move is O's 0.83 Å, its shortest new contact is O–O at 1.45 Å and its highest filled level lies about 0.1 eV above the valence band); the same site from a starting structure with bonded anions, 2.33 eV higher (its largest move is O's 2.11 Å, its shortest new contact is O–O at 1.46 Å and its highest filled level lies about 0.1 eV above the valence band).", "The remaining notes are on the crystal's structure and ground state.", "The magnetic order is undecided, since the lowest states are too close to rank with confidence.", "A distortion to a lower symmetry strains the crystal by up to 0.7% and shifts atoms by up to 0.04 Å, which is averaged out in the structure that is given.", "Without a U, the gap in r²SCAN of a compound with moments on an open d shell can be several times too narrow.", "The ground state leaves out spin–orbit coupling, which is strong on Rh, and can change or remove the moments, and with them the order and any gap."]}, "run_times": {"this_property": ["The learned potential PET-OMat, relaxations of a supercell with a vacancy (65 atoms, 1 defect position): 55 s on 16 vCPUs (AMD EPYC).", "r²SCAN relaxation in a fixed cell, 6 runs (16 k-points, spin-polarised): from 2.1 min (66 atoms, 5 steps) to 11 min (65 atoms, 30 steps) on 16 vCPUs, summing to 28 min.", "r²SCAN single point, 10 runs (spin-polarised): from 13 s (22 atoms, 48 k-points) to 2.5 min (65 atoms, 48 k-points) on 16 vCPUs (AMD EPYC), summing to 13 min.", "Together these used 11 vCPU-hours.", "Its runs, timed or not, include those on the perfect crystal, but not any shared ones behind its element's energy."]}}